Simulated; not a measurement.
{"formula": "RbK2InCl4", "space_group": "P2/m", "property": "spin–orbit splittings at the band edges", "method": {"name": "r²SCAN with spin–orbit coupling", "program": "dft", "known_error": "In our tests on 11 semiconductors with no atom heavier than tellurium, r²SCAN's split-off energies were typically 5% under the measured ones (in Carrier and Wei, arXiv:cond-mat/0403409), while its gaps are usually too narrow, and its spin splittings have had only one test against measurement (Sakano et al., arXiv:1205.3005)."}, "notes": ["The bands, and so the gap, were made self-consistent with spin–orbit coupling, with no atom moved.", "The crystal has an inversion, which with time reversal keeps every level twofold, so no band's spins are split.", "Coordinates of k are in the reciprocal axes of the conventional cell.", "The remaining notes are on the crystal's structure and ground state.", "The gap of a halide in r²SCAN+rVV10 is typically 25 to 35% too narrow, by our tests."], "structure": {"cell": {"a": 7.714, "b": 4.464, "c": 7.82, "beta": 109.2}, "sites": [["Rb", "1a", 0, 0, 0], ["K", "1f", 0, 0.5, 0.5], ["K", "1g", 0.5, 0, 0.5], ["In", "1e", 0.5, 0.5, 0], ["Cl", "2m", 0.2492, 0, 0.7394], ["Cl", "2n", 0.2574, 0.5, 0.2618]], "relaxed_in": "r²SCAN+rVV10", "starting_structure": "a calculated one from the Alexandria database"}, "values": {"r²SCAN_gap_without_the_coupling_eV": 3.74, "r²SCAN_gap_with_the_coupling_eV": 3.72, "valence_top_at": "zone-boundary point k = (0.5, 0.5, 0)", "conduction_bottom_at": "zone-boundary point k = (0.5, 0, 0)", "valence_spin_splitting_meV": 0, "valence_spin_splitting_coefficient_α_eV_Å": 0, "conduction_spin_splitting_meV": 0, "conduction_spin_splitting_coefficient_α_eV_Å": 0}, "ground_state": {"method": "r²SCAN+rVV10", "program": "dft", "energy_above_hull_meV_per_atom": 53, "magnetic_order": "none"}, "notes_on_the_results": {"notes": ["Without the coupling, neither edge is a threefold level that lies clear of the other bands, so no split-off energy is given."]}, "run_times": {"this_property": ["r²SCAN single point, 2 runs (8 atoms): 9 s (36 k-points) and 15 s (144 k-points) on 4 vCPUs (Intel Xeon).", "r²SCAN single point with band energies, 2 runs (8 atoms, 36 k-points): 14 s (bands at 30 k-points) and 17 s (bands at 95 k-points) on 4 vCPUs (Intel Xeon).", "r²SCAN+SOC single point with band energies (8 atoms, 36 k-points, with a search for the band edges over many further k-points): 5 s on 16 vCPUs (AMD EPYC).", "Together these used 5.0 vCPU-minutes."]}}